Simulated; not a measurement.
{"series": "Guests put into the same voids of amorphous TiSi, in which only the guest changes", "guest": "Nb", "host": "amorphous TiSi", "what": "One extra Nb atom, put in turn into each cell's roomiest void and the roomiest that lies 4.5 Å or more from that, and the lowest way that was found out of the place in which it comes to rest. That can be the site of a host atom, which it has pushed away. These are single hops, often uphill or with neighbours moving too, and not a path across the film.", "method": "Plane-wave PAW DFT in our DFT code, in neutral cells at the host's own lattice, with a Gaussian smearing of 0.1 eV and no vibrational terms. r²SCAN relaxed the atoms to about 0.025 eV/Å, and ran climbing-image elastic bands to 0.06, at the one k-point (¼, ¼, ¼) and without the program's default test that a top has only one unstable direction. Its energies are single points with a search for lower electronic states, on a shifted 2×2×2 mesh, with a smooth cutoff centred on 510 eV, and are extrapolated to no smearing. PBEsol and RPBE have the same structures, scaled to the host's volume in that functional, with no relaxation or search of their own, so a very low barrier can come out negative. They start from r²SCAN's state, or for a foreign guest from V to Ni afresh, with a moment on it.", "search": "The learned potential PET-MAD-S 1.6 let the guest fall, up to six times, to any lower state that it found within 2 Å or behind a barrier under 0.3 eV. It then pulled it in up to 16 directions until it rested in a well 2 Å or more away, and relaxed up to six of those paths. r²SCAN ran up to four of the lowest. From r²SCAN's start, another learned potential then made bands to up to 32 points around the guest, and r²SCAN ran up to three of the lowest. Where r²SCAN met a lower start, both searches proposed again from there, for up to six rounds in all. r²SCAN's lowest band from the last start that moves the guest 1.8 Å or more is given, with any that ends in a well preferred.", "definitions": "The solution energy is the cell's with the guest, less the host's and that of an atom of the guest's element. Where the host relaxed to a lower state once the guest was taken out, that state is the reference (host_settled_by_eV). The barrier is the path's top over its start, and the top over the element is the sum of those two. Any settling of the glass along the path counts in its top and end. Where the guest's resting place includes the chief moves of a still lower state, which the same cell reached once a guest was taken out in another run, that one is the reference (host_settled_in_another_run_by_eV). An element's reference is its crystal, relaxed in each functional: body-centred cubic Nb. A rate is (kT/h) exp(−barrier/kT), with that prefactor assumed, for a guest that is already at the start. It ignores the hop back, and so is no rate of diffusion. Neighbours lie within 0.45 Å of the sum of the two covalent radii. Charges and volumes are Bader's, and are null where the program warned of unstable basins at or beside the guest, and for Be, whose charges proved erratic. Moments are Hirshfeld's, and in a host that is otherwise no magnet a small one on the cell alone may be an artefact. atoms_near lists those within 3.6 Å of the guest, by their x, y and z from it in Å. band is at the one k-point, and gives each image's distance of the guest from its start in Å, and its energy in eV. Of the other bands, an unfinished one was usually stopped as too high, so its top is no saddle, and one to no well ends under 0.05 eV below its top. band's_warnings are the program's own codes. estimated_change_at_a_relaxed_volume_eV comes from the pressures and the bulk modulus, and isn't included in any value.", "lab_check": "This missed its check. It rests on three loose measurements of Cu's activation energy, with a mark of 25% on average. The last probably includes the energy of solution, and our mean top over the element is 58% under it. We found no value that we could use for amorphous Ta–N, Ta–Si–N, Ti–Si–N, W–N or a carbide. In 32 scored cases in metallic glasses the same barrier was on average 53% off, and too low in all. So these single hops' barriers and rates shouldn't be taken for those of long-range diffusion. No solution energy was checked.", "known_errors": "Sites differ, so in nitrides and carbides a case's mean solution energy has a standard error of about 0.24 eV (34% of its typical size), and its mean barrier one of 0.23 eV (18%). In other hosts those are 0.16 eV (26%) and 0.18 eV (16%). A missed path leaves a barrier too high, and a missed site leaves a solution energy too high and usually its barrier too low. A settling of the glass that no run exposed counts as binding, and leaves a solution energy too low. The later rounds of the search lowered the first round's top by over 0.1 eV in 161 of 791 voids. In 5% of hops the motion across the top is chiefly the host's, so the barrier of the guest's own step may differ. In 15 cases, a search twice as hard from another seed moved 90 solution energies by a mean of 0.24 eV (31% of their mean size): 22 down and 14 up by over 0.1 eV, and at worst by 2.0. It moved 88 barriers by a mean of 0.29 eV (22% of their mean size): 22 down and 24 up by over 0.1 eV, and at worst by 2.5. It moved those 15 cases' mean barriers by a mean of 0.16 eV (12% of their mean size). Going from the one k-point to the mesh moved 1309 barriers of voids and vacancies by a mean of 0.05 eV (5% of their mean size), and a 3×3×3 mesh then moved 16 voids' barriers by a mean of 0.02 eV (1% of their mean size). VASP's r²SCAN, on the same structures, differed from 23 barriers by a mean of 0.005 eV (0.5% of their mean size). The test of a top's order left 13 voids' barriers unchanged, 12 of them in metallic glasses. Three more, in trial cells of nitrides, gave no comparison, as the repeat found a lower start. No larger cell was tried.", "the_host": {"cells": "3 periodic cells with no surface, chosen from four or five for a low energy and no strong Bragg peak, though so small a cell can be partly ordered or demixed. Learned potentials quenched them from the melt (NEP89, under 1 GPa, at about 2, 10 and 30 K/ps). The learned PET-MAD-S 1.6 annealed each briefly and kept whichever of 450 or more local disturbances, swaps of unlike atoms among them, lowered it, and r²SCAN relaxed it to about zero stress. Such a glass can still settle further, and a deposited film can be more porous, less pure or crystalline.", "atoms_in_a_cell": {"Si": 54, "Ti": 54}, "in_r²SCAN_without_spin": {"density_g_cm3": 4.21, "one_cell's_rough_bulk_modulus_GPa": 140, "states_at_the_Fermi_level_per_eV_and_atom": 0.58, "mean_Bader_charges_e": {"Si": -1.16, "Ti": 1.16}}}, "over_the_voids": {"solution_energy_eV": {"count": 6, "mean": {"PBEsol": 0.04, "RPBE": -0.02}, "r²SCAN's_range": [-0.49], "r²SCAN's_standard_error": 0.2, "methods'_agreement_beyond_0.05_eV": {"on_each_member's_sign": {"agree": 6, "disagree": 0}, "on_each_pair's_order": {"agree": 10, "disagree": 3, "too_close_to_tell": 2}}}, "barrier_eV": {"count": 6, "mean": {"r²SCAN": 1.38, "PBEsol": 1.34, "RPBE": 1.25}, "r²SCAN's_range": [2.08], "r²SCAN's_standard_error": 0.17, "methods'_agreement_beyond_0.05_eV": {"on_each_member's_sign": {"agree": 6, "disagree": 0}, "on_each_pair's_order": {"agree": 14, "disagree": 0, "too_close_to_tell": 1}}}, "top_over_the_element_eV": {"count": 6, "mean": {"r²SCAN": 1.3, "PBEsol": 1.37, "RPBE": 1.23}, "methods'_agreement_beyond_0.05_eV": {"on_each_member's_sign": {"agree": 6, "disagree": 0}, "on_each_pair's_order": {"agree": 14, "disagree": 0, "too_close_to_tell": 1}}}}, "voids": [{"cell": 1, "barrier_eV": {"PBEsol": 0.8}, "end_over_start_eV": {"PBEsol": 0.21, "RPBE": 0.16}, "log10_of_the_hop's_rate_per_s": {"100 °C": {"r²SCAN": 1.3, "PBEsol": 2.1, "RPBE": 2.4, "spread": 1.1}, "400 °C": {"r²SCAN": 6.7, "PBEsol": 7.2, "RPBE": 7.3, "spread": 0.6}}, "host_settled_by_eV": {"r²SCAN": 0.14}, "in_r²SCAN": {"start's_distance_from_the_void_Å": 1.4, "at_the_start": {"neighbours": {"Si": {"count": 7, "shortest_Å": 2.4, "mean_Å": 2.69}, "Ti": {"count": 9, "shortest_Å": 2.85, "mean_Å": 3.36}}, "charge_e": 0.72, "volume_Å³": 15.7, "moment_μB": 0.0}, "host_atoms_displaced_over_1_Å_at_the_start": {"Si": 1, "Ti": 3}, "rise_in_the_cell's_pressure_on_insertion_GPa": 1.75, "estimated_change_at_a_relaxed_volume_eV": {"solution_energy": -0.15, "barrier": 0.0}, "at_the_top": {"neighbours": {"Si": {"count": 6, "shortest_Å": 2.42, "mean_Å": 2.57}, "Ti": {"count": 6, "shortest_Å": 2.77, "mean_Å": 3.17}}, "charge_e": 0.43, "volume_Å³": 15.8, "moment_μB": 0.0}, "moving_most_across_the_top": "the guest", "at_the_end": {"neighbours": {"Si": {"count": 6, "shortest_Å": 2.49, "mean_Å": 2.61}, "Ti": {"count": 7, "shortest_Å": 2.59, "mean_Å": 3.06}}, "charge_e": 0.29, "volume_Å³": 16.0, "moment_μB": 0.0}, "jump_Å": 2.52, "neighbours_left_behind": 8, "other_atoms_that_moved_over_1_Å": ["Si 1.8", "Si 1.5", "Si 1.1", "Ti 1.0"], "band": [[0.0, 0.0], [0.1, 0.09], [0.3, 0.43], [0.5, 0.61], [0.8, 0.64], [1.0, 0.59], [1.2, 0.8], [1.5], [1.9, 0.82], [2.2, 0.56], [2.5, 0.23]], "other_bands'_tops_eV": ["0.97", "0.97", "1.77 (unfinished)", "2.53 (unfinished)"], "moved_with_spin": false, "rise_in_the_cell's_pressure_from_start_to_top_GPa": -0.01}}, {"cell": 1, "took_the_site_of_a_host_atom": "Si", "solution_energy_eV": {"r²SCAN": -0.36, "PBEsol": -0.05, "RPBE": -0.31}, "barrier_eV": {"PBEsol": 1.31, "RPBE": 1.15}, "top_over_the_element_eV": {"r²SCAN": 0.91, "PBEsol": 1.26, "RPBE": 0.84}, "end_over_start_eV": {"r²SCAN": 0.88, "PBEsol": 1.05}, "log10_of_the_hop's_rate_per_s": {"100 °C": {"r²SCAN": -4.3, "PBEsol": -4.9, "RPBE": -2.7, "spread": 2.2}, "400 °C": {"r²SCAN": 3.6, "PBEsol": 3.3, "RPBE": 4.5, "spread": 1.2}}, "in_r²SCAN": {"start's_distance_from_the_void_Å": 1.5, "at_the_start": {"neighbours": {"Si": {"count": 5, "shortest_Å": 2.49, "mean_Å": 2.61}, "Ti": {"count": 8, "shortest_Å": 2.64, "mean_Å": 3.1}}, "charge_e": null, "moment_μB": 0.0, "atoms_near": "Si -1.18 -2.17 0.32; Si -0.88 1.03 -2.19; Si 2.41 -1.00 -0.22; Ti -0.19 1.87 1.85; Si -0.76 -0.70 2.47; Si 0.24 2.58 -0.70; Ti 0.20 -1.77 -2.12; Ti 2.41 1.54 0.20; Ti -2.58 -1.03 -1.56; Ti -2.38 2.13 -0.25; Ti 1.06 -3.02 0.68; Ti -2.96 -0.15 1.65; Ti 1.64 -0.77 2.99"}, "host_atoms_displaced_over_1_Å_at_the_start": {"Si": 2, "Ti": 2}, "rise_in_the_cell's_pressure_on_insertion_GPa": 2.39, "estimated_change_at_a_relaxed_volume_eV": {"solution_energy": -0.21, "barrier": -0.08}, "at_the_top": {"neighbours": {"Si": {"count": 5, "shortest_Å": 2.5, "mean_Å": 2.62}, "Ti": {"count": 7, "shortest_Å": 2.63, "mean_Å": 3.17}}, "charge_e": 0.54, "volume_Å³": 16.7, "moment_μB": 0.0}, "moving_most_across_the_top": "the guest", "at_the_end": {"neighbours": {"Si": {"count": 6, "shortest_Å": 2.45, "mean_Å": 2.55}, "Ti": {"count": 7, "shortest_Å": 2.72, "mean_Å": 3.09}}, "charge_e": 0.4, "volume_Å³": 15.5, "moment_μB": 0.0}, "jump_Å": 2.06, "neighbours_left_behind": 5, "other_atoms_that_moved_over_1_Å": ["Si 2.3", "Ti 1.4"], "band": [[0.0, 0.0], [0.1, 0.12], [0.3, 0.5], [0.6], [1.0, 1.2], [1.5, 0.94], [1.6, 0.85], [1.6, 0.83], [1.8, 1.03], [2.0, 1.03], [2.1, 0.87]], "band's_warnings": ["neb_end_point"], "other_bands'_tops_eV": ["1.91 (unfinished)", "3.13 (unfinished)", "3.20 (unfinished)", "3.34 (unfinished)"], "moved_with_spin": false, "rise_in_the_cell's_pressure_from_start_to_top_GPa": 0.45}}, {"cell": 2, "solution_energy_eV": {"r²SCAN": -0.49, "PBEsol": -0.28, "RPBE": -0.33}, "barrier_eV": {"r²SCAN": 2.08, "PBEsol": 2.06, "RPBE": 1.96}, "top_over_the_element_eV": {"r²SCAN": 1.59, "PBEsol": 1.77, "RPBE": 1.63}, "end_over_start_eV": {"PBEsol": 1.38, "RPBE": 1.21}, "log10_of_the_hop's_rate_per_s": {"100 °C": {"r²SCAN": -15.2, "PBEsol": -14.9, "RPBE": -13.5, "spread": 1.7}, "400 °C": {"r²SCAN": -2.4, "PBEsol": -2.3, "RPBE": -1.5, "spread": 0.9}}, "in_r²SCAN": {"start's_distance_from_the_void_Å": 1.0, "at_the_start": {"neighbours": {"Si": {"count": 7, "shortest_Å": 2.54, "mean_Å": 2.66}, "Ti": {"count": 8, "shortest_Å": 2.63, "mean_Å": 3.23}}, "charge_e": 0.62, "volume_Å³": 15.5, "moment_μB": 0.0}, "host_atoms_displaced_over_1_Å_at_the_start": {"Si": 1}, "rise_in_the_cell's_pressure_on_insertion_GPa": 1.67, "estimated_change_at_a_relaxed_volume_eV": {"solution_energy": -0.1, "barrier": -0.06}, "at_the_top": {"neighbours": {"Si": {"count": 5, "shortest_Å": 2.48, "mean_Å": 2.73}, "Ti": {"count": 8, "shortest_Å": 2.6, "mean_Å": 3.07}}, "charge_e": 0.36, "volume_Å³": 17.1, "moment_μB": 0.0}, "moving_most_across_the_top": "the guest", "at_the_end": {"neighbours": {"Si": {"count": 5, "shortest_Å": 2.5, "mean_Å": 2.64}, "Ti": {"count": 7, "shortest_Å": 2.62, "mean_Å": 2.95}}, "charge_e": 0.36, "volume_Å³": 15.9, "moment_μB": 0.0}, "jump_Å": 2.02, "neighbours_left_behind": 8, "other_atoms_that_moved_over_1_Å": ["Si 3.0"], "band": [[0.0, 0.0], [0.1, 1.28], [0.4, 0.62], [0.3, 1.41], [0.2, 1.8], [0.2, 0.77], [0.2, 0.58], [0.2, 0.96], [1.7, 2.17], [1.9, 1.94], [2.0, 1.37]], "other_bands'_tops_eV": ["2.86", "2.94", "2.98", "2.98 (unfinished)", "3.39 (unfinished)"], "moved_with_spin": false, "rise_in_the_cell's_pressure_from_start_to_top_GPa": 0.46}}, {"cell": 2, "took_the_site_of_a_host_atom": "Ti", "solution_energy_eV": {"r²SCAN": 0.2, "RPBE": 0.31}, "barrier_eV": {"r²SCAN": 1.19, "PBEsol": 1.09, "RPBE": 1.04}, "top_over_the_element_eV": {"r²SCAN": 1.4, "PBEsol": 1.42, "RPBE": 1.35}, "end_over_start_eV": {"r²SCAN": 0.63, "PBEsol": 0.57, "RPBE": 0.53}, "log10_of_the_hop's_rate_per_s": {"100 °C": {"r²SCAN": -3.2, "PBEsol": -1.8, "RPBE": -1.1, "spread": 2.1}, "400 °C": {"r²SCAN": 4.2, "PBEsol": 5.0, "RPBE": 5.4, "spread": 1.2}}, "in_r²SCAN": {"start's_distance_from_the_void_Å": 2.3, "at_the_start": {"neighbours": {"Si": {"count": 6, "shortest_Å": 2.58, "mean_Å": 2.75}, "Ti": {"count": 7, "shortest_Å": 2.72, "mean_Å": 3.12}}, "charge_e": 0.5, "volume_Å³": 17.2, "moment_μB": 0.0, "atoms_near": "Si 1.37 -0.77 -2.04; Si -2.02 -1.39 -0.90; Si 0.80 1.31 2.18; Si -1.62 0.88 -1.94; Ti 0.89 1.71 -1.92; Si 1.80 -2.09 -0.03; Ti -0.61 -2.37 1.37; Ti 1.94 -0.72 1.95; Si -1.48 2.01 1.97; Ti -3.10 0.73 0.41; Ti -1.15 -0.24 3.11; Si -0.06 3.34 0.68; Ti -0.02 -2.90 -1.81; Ti 2.50 2.36 0.66"}, "host_atoms_displaced_over_1_Å_at_the_start": {"Si": 1, "Ti": 1}, "rise_in_the_cell's_pressure_on_insertion_GPa": 1.48, "estimated_change_at_a_relaxed_volume_eV": {"solution_energy": -0.08, "barrier": -0.01}, "at_the_top": {"neighbours": {"Si": {"count": 6, "shortest_Å": 2.52, "mean_Å": 2.7}, "Ti": {"count": 7, "shortest_Å": 2.81, "mean_Å": 3.08}}, "charge_e": 0.52, "volume_Å³": 16.5, "moment_μB": 0.0}, "moving_most_across_the_top": "Ti, 2.8 Å from the guest", "at_the_end": {"neighbours": {"Si": {"count": 8, "shortest_Å": 2.54, "mean_Å": 2.75}, "Ti": {"count": 6, "shortest_Å": 2.78, "mean_Å": 3.17}}, "charge_e": 0.64, "volume_Å³": 15.8, "moment_μB": 0.0}, "jump_Å": 2.23, "neighbours_left_behind": 5, "other_atoms_that_moved_over_1_Å": ["Si 2.6", "Ti 2.4", "Si 2.2", "Ti 1.8", "Si 1.3"], "band": [[0.0, 0.0], [0.1, 0.16], [0.5, 0.39], [1.0, 0.47], [1.3], [1.7, 0.85], [1.7, 0.82], [2.3, 0.84], [2.6, 0.76], [2.5, 0.79], [2.2, 0.54]], "other_bands'_tops_eV": ["1.97 (unfinished)", "2.10 (unfinished)", "2.16 (unfinished)"], "proposed_paths_that_gave_no_band": 1, "moved_with_spin": false, "rise_in_the_cell's_pressure_from_start_to_top_GPa": 0.09}}, {"cell": 3, "solution_energy_eV": {"PBEsol": -0.26}, "barrier_eV": {"PBEsol": 1.5, "RPBE": 1.44}, "top_over_the_element_eV": {"PBEsol": 1.24, "RPBE": 1.21}, "end_over_start_eV": {"PBEsol": -0.21, "RPBE": -0.16}, "log10_of_the_hop's_rate_per_s": {"100 °C": {"r²SCAN": -8.5, "PBEsol": -7.4, "RPBE": -6.5, "spread": 2.0}, "400 °C": {"r²SCAN": 1.3, "PBEsol": 1.9, "RPBE": 2.4, "spread": 1.1}}, "host_settled_in_another_run_by_eV": {"r²SCAN": 0.27}, "in_r²SCAN": {"start's_distance_from_the_void_Å": 1.1, "at_the_start": {"neighbours": {"Si": {"count": 6, "shortest_Å": 2.54, "mean_Å": 2.63}, "Ti": {"count": 7, "shortest_Å": 2.75, "mean_Å": 3.08}}, "charge_e": 0.49, "volume_Å³": 16.3, "moment_μB": 0.0, "cell's_moment_μB": 0.9}, "host_atoms_displaced_over_1_Å_at_the_start": {"Si": 5, "Ti": 4}, "rise_in_the_cell's_pressure_on_insertion_GPa": 1.27, "estimated_change_at_a_relaxed_volume_eV": {"solution_energy": -0.12, "barrier": -0.08}, "at_the_top": {"neighbours": {"Si": {"count": 6, "shortest_Å": 2.48, "mean_Å": 2.7}, "Ti": {"count": 7, "shortest_Å": 2.79, "mean_Å": 3.29}}, "charge_e": 0.66, "volume_Å³": 16.8, "moment_μB": 0.0, "atoms_near": "Si 1.42 -1.88 0.79; Si 0.23 2.58 -0.44; Si -1.02 -2.41 0.26; Si -0.29 0.61 -2.59; Ti 2.37 0.96 1.11; Si -1.87 1.83 0.99; Si -0.99 -1.47 2.39; Ti -1.52 -1.63 -2.10; Ti -2.30 1.48 -1.50; Ti -2.91 -0.62 0.99; Si 1.06 -2.06 -2.45; Si 2.96 0.72 -1.46"}, "moving_most_across_the_top": "the guest", "at_the_end": {"neighbours": {"Si": {"count": 7, "shortest_Å": 2.57, "mean_Å": 2.69}, "Ti": {"count": 7, "shortest_Å": 2.85, "mean_Å": 3.17}}, "charge_e": 0.56, "volume_Å³": 16.0, "moment_μB": 0.0, "cell's_moment_μB": 1.2}, "jump_Å": 3.03, "neighbours_left_behind": 8, "other_atoms_that_moved_over_1_Å": ["Si 2.1"], "band": [[0.0, 0.0], [0.2, 0.53], [0.5, 0.65], [0.2, 1.03], [0.8], [1.8, 0.62], [2.1, 0.32], [2.6, 0.49], [2.9, 0.03], [3.0, 0.19], [3.0, -0.06]], "other_bands'_tops_eV": ["1.89", "2.27", "2.11 (unfinished)", "2.14 (unfinished)"], "proposed_paths_that_gave_no_band": 1, "moved_with_spin": false, "rise_in_the_cell's_pressure_from_start_to_top_GPa": 0.49}}, {"cell": 3, "barrier_eV": {"PBEsol": 1.26, "RPBE": 1.13}, "end_over_start_eV": {"PBEsol": -0.17, "RPBE": -0.26}, "log10_of_the_hop's_rate_per_s": {"100 °C": {"r²SCAN": -4.3, "PBEsol": -4.1, "RPBE": -2.3, "spread": 2.0}, "400 °C": {"r²SCAN": 3.6, "PBEsol": 3.7, "RPBE": 4.7, "spread": 1.1}}, "in_r²SCAN": {"start's_distance_from_the_void_Å": 0.9, "at_the_start": {"neighbours": {"Si": {"count": 7, "shortest_Å": 2.63, "mean_Å": 2.73}, "Ti": {"count": 7, "shortest_Å": 2.63, "mean_Å": 3.0}}, "charge_e": 0.44, "volume_Å³": 15.8, "moment_μB": 0.0, "cell's_moment_μB": 1.1}, "host_atoms_displaced_over_1_Å_at_the_start": {"Si": 1}, "rise_in_the_cell's_pressure_on_insertion_GPa": 1.63, "estimated_change_at_a_relaxed_volume_eV": {"solution_energy": -0.1, "barrier": -0.08}, "at_the_top": {"neighbours": {"Si": {"count": 6, "shortest_Å": 2.62, "mean_Å": 2.68}, "Ti": {"count": 8, "shortest_Å": 2.76, "mean_Å": 3.14}}, "charge_e": 0.53, "volume_Å³": 16.2, "moment_μB": 0.0, "atoms_near": "Si -2.32 1.05 0.61; Si 2.18 1.34 -0.72; Si -0.95 0.45 -2.47; Si -0.44 -1.86 -1.90; Si 1.32 -2.34 -0.20; Si 1.42 0.57 2.26; Ti -0.21 2.72 -0.44; Ti -0.21 -1.31 2.48; Ti 1.78 -0.63 -2.15; Ti -2.63 -1.08 -0.94; Ti 2.91 -0.72 0.73; Ti -0.51 2.53 2.06; Ti -0.91 -3.45 0.13"}, "moving_most_across_the_top": "Ti, 2.8 Å from the guest", "at_the_end": {"neighbours": {"Si": {"count": 7, "shortest_Å": 2.53, "mean_Å": 2.73}, "Ti": {"count": 8, "shortest_Å": 2.78, "mean_Å": 3.11}}, "charge_e": 0.56, "volume_Å³": 15.8, "moment_μB": 0.0}, "jump_Å": 2.31, "neighbours_left_behind": 4, "other_atoms_that_moved_over_1_Å": ["Ti 2.6", "Ti 1.8", "Si 1.4", "Ti 1.2", "Si 1.2", "Ti 1.2"], "band": [[0.0, 0.0], [0.1, 0.34], [0.4, 1.08], [0.4, 0.66], [0.9, 1.15], [1.2, 0.9], [1.5, 0.85], [1.5, 0.83], [1.6, 0.71], [2.0, 0.36], [2.3, -0.17]], "other_bands'_tops_eV": ["1.31 (unfinished)", "1.45 (unfinished)", "1.98 (unfinished)", "2.07 (unfinished)"], "moved_with_spin": false, "rise_in_the_cell's_pressure_from_start_to_top_GPa": 0.55}}], "run_times": ["a search for paths on the learned potential PET-MAD-S 1.6 (109 atoms): 2,690 s on 16 vCPUs (Intel Xeon).", "r²SCAN relaxations and elastic bands in our DFT code, for a guest in a void, 15 runs (109 atoms): 38 to 109 s each on one H100.", "searches for saddles and their ends with a learned potential, and not DFT, 8 runs (109 atoms): 63 to 172 s each on one shared H100.", "searches for lower electronic states, and single points in r²SCAN, PBEsol and RPBE, in our DFT code, 8 runs (108 to 109 atoms): 35 to 160 s each on one H100.", "a search for paths on the learned potential PET-MAD-S 1.6 (109 atoms): 2,420 s on 4 vCPUs (Intel Xeon).", "r²SCAN relaxation of an element's crystal in our DFT code (1 atoms): 9 s on 8 vCPUs (AMD EPYC).", "PBEsol relaxation of an element's crystal in our DFT code (1 atoms): 7 s on 8 vCPUs (AMD EPYC).", "RPBE relaxation of an element's crystal in our DFT code (1 atoms): 6 s on 8 vCPUs (AMD EPYC).", "searches for lower electronic states, and single points in r²SCAN, PBEsol and RPBE, in our DFT code, 2 runs (108 atoms): 31 to 33 s each on one H200."]}